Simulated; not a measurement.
{"formula": "Li3CaCoN3", "space_group": "R-3", "property": "magnetic ground state among collinear orders", "method": {"name": "r²SCAN", "program": "dft", "known_error": "On metals of V to Ni other than oxides and halides in our tests, it told rightly whether a magnet has a net moment or is an antiferromagnet in 82 of 96, made strong magnets' net moments 14% too large on average, and gave moments to 13 of 22 that have no magnetic order. Its competing phases and elements may have used any of our builds. Put on one zero, their energies agreed within 0.13 meV per atom in nine of ten, but about one magnetic run in fifty ended in another state."}, "notes": ["The moments are spins alone, and a site's is that within a sphere whose radius is about 0.4 of its atom's shortest bond.", "The polarisation is averaged over about 0.1 eV.", "r²SCAN can give a metal moments that are too large, or that the real one lacks, and can choose the wrong order."], "caution": "Some of these results are doubtful; see the notes after them.", "structure": {"cell": {"a": 5.749, "c": 18.227}, "sites": [["Li", "18f", 0.0207, 0.386, 0.3713], ["Ca", "6c", 0, 0, 0.1628], ["Co", "6c", 0, 0, 0.4329], ["N", "18f", 0.0049, 0.3079, 0.587]], "relaxed_in": "r²SCAN", "starting_structure": "a calculated one from the Open Quantum Materials Database"}, "values": {"magnetic_order": "ferromagnetic", "kind_of_order_is_decided_in_this_method": true, "net_moment_μB_per_formula_unit": 4.0, "magnetisation_T": 0.54, "site_moments_μB": {"Ca": 0.04, "Co": 2.27, "N": 0.33}, "spin_polarisation_at_fermi_level_percent": 100, "whole_band_gap_of_the_insulating_spin_eV": 1.17, "list_of_orders": [{"order": "parallel spins", "energy_meV_per_magnetic_atom": 0}, {"order": "spins opposed in none of the Co–Co pairs at 2.45 Å and all at 4.92 Å", "energy_meV_per_magnetic_atom": 10.7}, {"order": "spins opposed in none of the Co–Co pairs at 2.45 Å and 1/3 at 4.92 Å", "energy_meV_per_magnetic_atom": 16.7}, {"order": "spins opposed in all of the Co–Co pairs at 2.45 Å and none at 4.92 Å", "energy_meV_per_magnetic_atom": 131}]}, "ground_state": {"method": "r²SCAN", "program": "dft", "energy_above_hull_meV_per_atom": 34}, "notes_on_the_results": {"notes": ["By their coarse meshes of k-points, the list's energies can be several meV off.", "This is the lowest state found from 21 collinear starts. The list's distances and energies, per Co, are from rougher runs with fewer k-points, on one structure close to the final one. With the two compared states relaxed and with the full k-points, the best other state (spins opposed in none of the pairs at 2.45 Å and 1/3 at 4.92 Å) lies 6.0 meV per Co higher. The list leaves out further states, from +142 up.", "It is a half-metal, with its gap in the minority spin.", "Without a U, r²SCAN may turn an insulating nitride with moments into a metal: in our tests HSE06 opened a gap of over 0.3 eV in 12 of 40 such metals."]}}